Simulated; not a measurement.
{"formula": "Sr3SiH2", "space_group": "Cmcm", "property": "relaxed structure and formation energy", "method": {"name": "r²SCAN+rVV10", "program": "dft"}, "notes": ["The hull is built from a list of measured and predicted phases of these elements, in the same method. Most of those were relaxed by a learned potential and then loosely by DFT, which in a few left the potential's cell as it was.", "The formation energy leaves out zero-point energy, which matters with so much hydrogen.", "A label such as Sr1 counts that element's sites, in the structure's order.", "Our list of phases has no other structure of this formula, so none was compared."], "caution": "Some of these results are doubtful; see the notes after them.", "values": {"formation_energy_eV_per_atom": -0.528, "energy_above_hull_meV_per_atom": 55, "cohesive_energy_eV_per_atom": 3.08, "band_gap_eV": 0.59, "gap_is_direct": true, "least_direct_gap_eV": 0.59, "density_g_per_cm3": 3.25, "volume_Å3_per_atom": 24.95, "magnetic_order": "none", "dimensions_of_bonding": 3, "is_polar": false, "nearest_neighbours_Å": {"Sr–H": 2.39, "Sr–Si": 3.37}, "neighbours": {"Sr1": "4 H at 2.40 Å and 2 Si at 3.42 Å (Si–Sr–Si 99°) [SrH₄, all to one side, with angles of 65, 76 and 110°]", "Sr2": "2 H at 2.39 Å (66° apart) and 3 Si (2 at 3.37 and 1 at 3.50 Å)", "Si": "8 Sr (4 at 3.37, 2 at 3.42 and 2 at 3.50 Å)", "H": "4 Sr (2 at 2.39 and 2 at 2.40 Å) [HSr₄ tetrahedron, angles 104 to 114°]"}, "shortest_distances_of_other_pairs_Å": {"Sr–Sr": 3.7}, "lowest_mixture_of_other_formulas": [{"formula": "SrH2", "space_group": "Pnma", "share_of_atoms": 0.5, "formation_energy_eV_per_atom": -0.687, "structure_is_from": "the Materials Project"}, {"formula": "Sr2Si", "space_group": "Pnma", "share_of_atoms": 0.5, "formation_energy_eV_per_atom": -0.48, "structure_is_from": "the Materials Project"}], "energy_above_that_mixture_meV_per_atom": 55}, "structure": {"cell": {"a": 9.322, "b": 12.358, "c": 5.197}, "sites": [["Sr", "4c", 0, 0.1109, 0.25], ["Sr", "8g", 0.1984, 0.3779, 0.25], ["Si", "4c", 0, 0.7098, 0.25], ["H", "8e", 0.1594, 0, 0]], "relaxed_in": "r²SCAN+rVV10", "before_relaxation": {"source": "a calculated one from the Alexandria database", "space_group": "Cmcm", "cell": {"a": 9.387, "b": 12.499, "c": 5.177}, "sites": [["Sr", "4c", 0, 0.1098, 0.25], ["Sr", "8g", 0.1986, 0.3763, 0.25], ["Si", "4c", 0, 0.7128, 0.25], ["H", "8e", 0.1612, 0, 0]]}}, "notes_on_the_results": {"notes": ["DFT reaches this structure both by itself and after a learned potential has taken the relaxation's first steps. No distortion of lower symmetry was looked for, except any that an order of spins or orbitals brings, so the crystal may be unstable against one.", "With a gap as narrow as this crystal's, r²SCAN+rVV10 can put the wrong valley lowest, as it does in Ge.", "Through its 4 H, Sr1 shares edges with 4 Sr, and corners with 4 Sr (Sr–H–Sr 106°). Through its 2 H, Sr2 shares an edge with 1 Sr, and corners with 4 Sr (Sr–H–Sr 106 to 113°). That count leaves out Si.", "The formation energy is relative to fcc Sr (ferromagnetic in r²SCAN+rVV10, unlike the real metal; the moments lower that metal by about 8 meV per Sr atom), diamond Si and H₂ molecules.", "No moments survive from a start with parallel spins.", "The band gap is direct, at Γ.", "At its size, the gap in r²SCAN+rVV10 is typically 20 to 40% too narrow, by our tests, and can be under half the real one."], "on_the_method": {"known_error": "On compounds with a large volume per atom in our tests, it missed measured formation enthalpies by 0.06 eV per atom and volumes by 1.7% on average. Its competing phases and elements may have used any of our builds. Put on one zero, their energies agreed within 0.13 meV per atom in nine of ten, but about one magnetic run in fifty ended in another state."}}, "run_times": {"relaxation_and_ground_state": ["The learned potential PET-MAD, first guess at the structure, which DFT may not use (12 atoms): 11 s on 4 vCPUs (AMD EPYC).", "r²SCAN+rVV10 single point, 3 runs (12 atoms): from 16 s (32 k-points, spin-polarised) to 17 s (120 k-points) on 4 vCPUs (Intel Xeon), summing to 49 s.", "r²SCAN+rVV10 relaxation (12 atoms, 72 k-points, 5 steps): 8 s on 16 vCPUs (Intel Xeon).", "r²SCAN+rVV10 relaxation (12 atoms, 32 k-points, 3 steps): 13 s on 4 vCPUs (Intel Xeon).", "r²SCAN+rVV10 single point with band energies (12 atoms, 80 k-points, bands at 86 k-points): 9 s on 16 vCPUs (Intel Xeon).", "r²SCAN+rVV10 single point with band energies (12 atoms, 80 k-points, bands at 4 k-points): 16 s on 4 vCPUs (Intel Xeon).", "Together these used 10 vCPU-minutes."]}}